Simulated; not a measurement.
{"material": "amorphous As₁₆Se₄₈S₂₆Te₁₀", "nominal_atomic_percent": {"As": 16.0, "S": 26.0, "Se": 48.0, "Te": 10.0}, "how_its_cells_were_made": "A learned potential (a NEP) cooled 6 melts of about 100 atoms (starting temperature 1200 K) at 0.7 K/ps, under 0.3 GPa, and another, PET-MAD, annealed them. VASP, in r²SCAN+rVV10 without spin, then relaxed each glass's atoms and volume at 0 K. The melts were cooled under a load, which was chosen to bring six trial glasses near their measured densities. So fast a quench leaves more disorder than a real glass has, and the composition may really crystallise or unmix.", "cell": "Number 1 of 5. One cell's values scatter about the glass's.", "atoms_in_the_cell": {"As": 16, "S": 26, "Se": 48, "Te": 10}, "structure": {"method": "A learned potential's quench, last relaxed in r²SCAN+rVV10 by our DFT code.", "cubic_cell_side_angstrom": 14.467, "positions_angstrom": {"As": [[10.51, 7.25, 4.93], [10.68, 5.53, 9.58], [4.21, 13.18, 0.58], [8.5, 13.8, 7.99], [10.31, 10.2, 13.38], [9.28, 7.57, 0.45], [12.84, 10.63, 1.33], [14.1, 6.15, 3.54], [7.3, 8.47, 5.42], [13.26, 3.69, 13.91], [12.88, 7.36, 0.1], [5.34, 7.04, 10.57], [0.23, 0.5, 13.39], [2.89, 2.51, 9.55], [1.87, 11.72, 13.13], [7.74, 1.5, 13.33]], "S": [[7.48, 6.36, 10.02], [0.74, 2.57, 14.16], [3.57, 14.04, 6.28], [12.56, 8.95, 10.48], [12.81, 4.43, 4.52], [5.27, 9.28, 2.93], [4.53, 4.4, 12.33], [10.03, 9.67, 1.08], [8.57, 4.31, 6.38], [2.56, 4.78, 9.82], [14.39, 12.36, 1.54], [9.95, 8.0, 12.78], [1.74, 5.51, 8.08], [14.11, 8.68, 1.52], [5.54, 13.88, 6.69], [1.56, 5.09, 2.92], [2.92, 11.29, 0.69], [11.59, 9.12, 4.39], [14.32, 5.59, 0.35], [5.98, 6.81, 6.24], [0.61, 14.34, 4.7], [8.62, 0.28, 0.52], [8.26, 0.05, 10.14], [4.84, 4.97, 3.77], [5.65, 1.62, 14.26], [6.81, 11.62, 11.37]], "Se": [[11.99, 12.54, 4.82], [0.37, 13.02, 10.41], [7.24, 2.53, 5.89], [2.31, 8.37, 10.64], [14.45, 11.42, 6.15], [7.21, 10.46, 2.61], [14.19, 0.77, 11.01], [3.48, 5.75, 13.75], [0.17, 3.99, 7.73], [2.75, 0.24, 1.81], [9.81, 11.21, 10.24], [8.43, 11.37, 8.29], [13.59, 4.04, 11.56], [1.8, 2.32, 7.36], [8.39, 7.25, 3.65], [7.83, 5.21, 13.46], [0.28, 7.12, 5.63], [11.11, 6.28, 1.39], [13.75, 7.71, 9.13], [5.71, 8.92, 9.11], [12.71, 10.69, 13.41], [4.23, 2.23, 12.65], [5.18, 2.23, 8.88], [10.56, 3.53, 6.84], [6.3, 13.69, 10.74], [4.51, 8.1, 7.25], [5.03, 3.43, 2.19], [9.28, 8.1, 6.87], [12.06, 10.99, 9.69], [13.18, 2.73, 3.22], [12.27, 6.37, 7.86], [11.85, 5.65, 11.65], [5.17, 7.8, 1.35], [9.24, 12.92, 13.86], [2.13, 10.35, 6.65], [12.39, 0.2, 13.97], [4.72, 9.18, 13.78], [9.02, 3.37, 14.25], [5.18, 3.15, 6.66], [0.82, 1.95, 4.08], [6.27, 12.05, 5.71], [12.81, 13.89, 1.72], [10.87, 14.22, 8.15], [7.8, 4.52, 11.13], [2.86, 4.88, 4.73], [10.85, 3.16, 9.16], [3.39, 13.56, 12.72], [6.41, 8.18, 12.43]], "Te": [[1.88, 8.91, 4.62], [0.12, 13.8, 7.13], [10.37, 10.68, 5.9], [2.46, 13.26, 8.61], [6.34, 12.76, 3.18], [11.1, 0.29, 5.68], [3.44, 10.59, 11.33], [4.36, 1.27, 3.47], [1.52, 6.98, 12.63], [7.11, 11.46, 13.79]]}}, "density": {"method": "The volume that VASP's r²SCAN+rVV10 gave after the learned potential's quench.", "known_error": "It was about 4% under the measured density in 32 chalcogenide glasses and films.", "g_per_cm3": 3.89}, "thermal_conductivity": {"method": "Calculated by the harmonic theory of Allen and Feldman, in r²SCAN+rVV10 without spin, by our plane-wave PAW DFT code. That relaxed the cell's atoms again at its volume, to 0.003 eV/Å, and found its force constants by perturbation theory, at 300 eV and Γ. They were interpolated to 4×4×4 wavevectors, with the long-ranged forces of the Born charges. A mode's diffusivity sums its couplings to the others by the heat flux, and we gave that sum's delta function a Gaussian's standard deviation of 0.4 meV, which is four spacings of the lower half of the modes. The modes have Bose–Einstein statistics, and the structure is frozen at every temperature. Anharmonicity, the long free paths of sound waves, any electrons' heat and a film's interfaces are left out.", "known_error": "It usually reads low, and it failed its check on changes. For about 35 chalcogenide glasses and films at room temperature, it gave a median of about 0.75 of the measured value, and 0.6 to 1.15 for eight in ten. Most bulk selenides read about 0.7, as did Ge₂Sb₂Te₅, the best-measured film, while one laboratory's films and two Te-rich glasses mostly read high. It followed the changes among bulk Ge–Ga–Se glasses, but among like tellurides it did worse than assuming none. Other temperatures are unchecked, and many such glasses soften or crystallise below 600 K.", "at_300_k_w_per_m_k": 0.128, "along_x_y_and_z_at_300_k_w_per_m_k": [0.108, 0.159, 0.117], "by_temperature_w_per_m_k": {"100 K": 0.119, "150 K": 0.124, "200 K": 0.126, "250 K": 0.128, "300 K": 0.128, "400 K": 0.129, "500 K": 0.129, "600 K": 0.129}}, "dielectric_response": {"method": "Perturbation theory in r²SCAN+rVV10 by our DFT code, on one shifted k-point, with the ions' part from the harmonic modes at Γ. One soft mode can dominate that part in a cell.", "known_error": "These weren't checked against measurements, and defect levels in a quenched cell's gap can inflate them. In 99 chalcogenide cells the electronic constant was a median 6% above that of a method in VASP, and the static one 9%. In this cell, the program warned that the k-points may be too few for this response.", "electronic_dielectric_constant": 7.92, "static_dielectric_constant": 11.3, "mean_born_charges_e": {"As": 1.9, "S": -0.88, "Se": -0.36, "Te": 0.99}}, "notes_on_the_results": {"remarks": ["One melt gave no relaxation. The relaxation stalled."]}, "run_times": ["r²SCAN+rVV10 relaxation, perturbation theory with a field and Allen–Feldman sums in our DFT code (100 atoms): 988 s on 16 vCPUs (AMD EPYC)."]}